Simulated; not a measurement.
{"property": "capture of carriers at a defect's level", "host": "monoclinic HfO₂", "formula": "HfO2", "space_group": "P2_1/c", "defect": "Te on a site of O", "symbol": "Te_O", "level": "(+1/0)", "lies_on": "site 2 of O's 2 kinds (3 Hf at a mean 2.08 Å in the crystal)", "series": ["Capture at the levels of Te_O in monoclinic HfO₂", "Capture at the (+1/0) level of Te_O in monoclinic HfO₂, alone and with a neighbouring defect", "Capture at the (+1/0) level of defects on a site of O in monoclinic HfO₂", "Capture at the (+1/0) level of Te on an anion's site, in several hosts"], "method": "Every value is calculated by DFT, and not measured, in our plane-wave PAW DFT code. Each is under its method's name: the screened hybrid HSE06; DD-r²SCAN, which is r²SCAN with a share of 1/ε∞ = 0.22 of unscreened exact exchange; the middle-range hybrid HISS; or plain r²SCAN, whose gap is too narrow. The cell has 144 sites, on r²SCAN's lattice, with one mean-value k-point and smooth cutoffs centred on 510 eV (HSE06 and HISS) and 540 eV (DD-r²SCAN and r²SCAN). Each charge's start came from a search of many sites, shapes and spins in r²SCAN and HSE06. HSE06 relaxed those starts. To find two states that a downhill path joins, one charge's structure is then given the other charge and relaxed. Each method relaxed both states at those spins, and followed each along the line through the minima, with closed shells kept unpolarised. Lower electronic states were searched for at both minima's structures, and not at the other points. The points take a looser SCF tolerance than the default, which moved a test's energy by under 0.2 meV. Where the carrier leaves its orbital on the defect, the difference of the two curves is extended as a straight line. Levels have Kumagai and Oba's correction (Phys. Rev. B 89, 195205), and count from that method's own band edges. The ions beyond the cell are added, as a second vibration that a point charge displaces, to the relaxation energies, Huang–Rhys factors, light, barriers and cross-sections. Cross-sections follow Alkauskas, Yan and Van de Walle (Phys. Rev. B 90, 075202), on each method's anharmonic curves. All take HSE06's electron–phonon coupling with the bands within 26 meV of the edge, uncorrected for the cell's charge, and a point charge's Sommerfeld factor at HSE06's harmonic mean mass. That analysis is by our own code. There is no spin–orbit coupling, dispersion term, vibrational entropy or narrowing of the gap by vibrations.", "lab_check": {"result": "This kind missed most of the marks that were set before it was compared with measurements. Only its levels passed. The figures are HSE06's, mostly for Si, Ge and GaN, and no gate oxide or silicon nitride was checked.", "levels": "Passed in HSE06 and DD-r²SCAN, and missed in the other two. 55 of 57 were found, and missed by 0.13 eV on average (10% of the gap), and by up to 0.67. DD-r²SCAN's missed by 0.13, HISS's by 0.18 and r²SCAN's by 0.28. Differences within a host missed by 0.14 eV, which is 90% of their mean size, though those over 0.2 eV had the right sign in 93% of pairs. The only three in oxides (Ga₂O₃ and ZnO) were all about 0.4 eV too shallow (34 to 71% of their depth). HSE06's gaps of GaN and AlN are 8% too narrow, and the other hybrids' 5 to 16% too wide. Oxides' gaps may be further off.", "relaxation_energies": "Missed. 20 were too large by 0.17 eV on average (53% of the measured mean), as an offset and not a factor, and the other hybrids' were larger still. In GaN about 0.07 eV of that comes from how the measured ones are defined. Changes within a host were good to 28%, and those over 0.1 eV had the right sign in 96% of pairs. Ten phonon energies were 37% too low, largely as they leave out the ions beyond the cell.", "light": "Missed. All 16 energies were too low, by 0.45 eV on average (17%; DD-r²SCAN's missed by 12% and HISS's by 11%) and by up to 1.3 in ZnO, though changes over 0.2 eV within a host all had the right sign. Ten widths in GaN were within 11% on average, but their order was unreliable.", "cross_sections": "Missed badly. 30 of 44 got a value. The 16 that release under three times their relaxation energy were off by a median factor of 10, and by up to 10⁵. The other 14 were off by a median factor of about 6,000, and by up to 10¹⁰ or more, nearly all too low, as were all 7 at attractive centres.", "barriers": "Missed. The cross-sections' own had a value for only 11, which missed by 0.02 eV on average, or as much as their size. Of the 16 classical barriers on the curves, 8 were under 0.1 eV, and the rest were 0.12 to 2.3 eV. So a high barrier or a small cross-section here doesn't show that the real capture is slow."}, "known_error": "A random sample, of 69 levels of 25 defects, was repeated in HSE06 in a cell about twice as large, at one k-point. In gaps over 2 eV the levels moved by 0.3% of the gap on average, the relaxation energies by 1.5% of their mean and the barriers by 5% of theirs. In narrower gaps those were 1.3%, 7% and 27%, the last mostly in a few cases. Cross-sections typically moved under twofold, but at worst by over 10⁵ (in Ge). By the later, fuller set of those repeats, about one in nine distances between the minima, and one in seven Huang–Rhys factors, moved by 10% or more. Searching 26 crossings in all coordinates changed their barriers by about 20% of their mean, and lowered 5 by over 0.1 eV. In a small cell, VASP's HSE06 repeated 172 sums of the two relaxation energies to 0.3% of their mean in the wider gaps, and to 0.5% in the narrower. In one more it ended in another electronic state, and was 55% higher. A barrier that rests on an extended curve is rough. Searching 47 defects again, with three times the random moves, found a state that was over 0.1 eV lower at 5 of their 154 stable charges (3%), all in oxides.", "definitions": "Q is the mass-weighted distance along the straight line from the higher charge's minimum (x = 0) to the lower's (x = 1). A charge's relaxation energy is its energy at the other's structure above its own minimum. Its phonon energy is from the cell's curvature along Q about that minimum, and its Huang–Rhys factor counts the phonons in its relaxation. A barrier on the curves is the least classical energy at which the two states meet, with the carrier at its band's edge. Tunnelling or a crossing off the line can make a real activation energy far lower, and a repulsive centre's field adds to it. Marcus's is (released − λ)²/4λ, for the mean relaxation energy λ, where the two are within twofold. A capture is inverted if it releases more than the final charge's relaxation energy. Light's energies are vertical ones, between the level and that band's edge. They're given where they lie in the gap and both charges keep the carrier on the defect, and don't show that it glows. A width is at half height, for a Gaussian. It takes one vibration along the line for all those in the cell, and so is narrower than they would give wherever soft and stiff ones both take part. A cross-section is for direct capture by many phonons alone, into one final structure, and is the coefficient over √(3kT/m), with the density-of-states mass. It leaves out capture through excited or hydrogen-like states, other vibrations, Auger capture and light, so a real one can be far larger. The carrier is taken to be in its band, though many oxides trap holes by themselves. A host's atom between the sites, with an empty site beside it, has sometimes just swung aside by about 1 Å, with its bonds whole. A small v is a vacancy.", "notes_with_values_in_HSE06_unless_they_name_another_method": ["In this host HSE06 traps a hole with no defect, about 0.11 eV from its band's edge. So a defect binds one only by as much as its level is deeper than that.", "Some of these results are doubtful; see the notes after them."], "band_gap_eV": {"HSE06": 5.72, "DD-r²SCAN": 6.58, "HISS": 6.58, "r²SCAN": 4.59}, "level_above_valence_band_eV": {"HSE06": 2.67, "DD-r²SCAN": 3.09, "HISS": 3.18, "r²SCAN": 2.0}, "distance_between_the_minima_u½Å": {"HSE06": 3.61, "DD-r²SCAN": 3.74, "HISS": 3.67, "r²SCAN": 3.48}, "longest_move_of_an_atom_Å": {"HSE06": 0.2, "DD-r²SCAN": 0.21, "HISS": 0.21, "r²SCAN": 0.19}, "part_of_each_relaxation_energy_from_ions_beyond_the_cell_eV": 0.28, "states": [{"charge": 1, "net_spin_μB": 1, "structure_in_HSE06": "One Te lies between the sites, with 8 O at 2.43 to 2.98 Å and 4 Hf at 2.58 to 2.93 Å. A 3-fold site of O is empty, 1.10 Å from the Te. Only an atom's twelve nearest neighbours are counted, and others may be as near as the last.", "relaxation_energy_eV": {"HSE06": 0.98, "DD-r²SCAN": 1.0, "HISS": 1.04, "r²SCAN": 0.9}, "phonon_energy_meV": {"HSE06": 22, "DD-r²SCAN": 21, "HISS": 22, "r²SCAN": 21}, "Huang_Rhys_factor": {"HSE06": 35.0, "DD-r²SCAN": 37.0, "HISS": 37.0, "r²SCAN": 32.0}}, {"charge": 0, "net_spin_μB": 0, "structure_in_HSE06": "One Te lies 0.92 Å from a 3-fold site of O, with 4 Hf at 2.57 to 2.89 Å and 8 O at 2.69 to 3.01 Å. Only an atom's twelve nearest neighbours are counted, and others may be as near as the last.", "relaxation_energy_eV": {"HSE06": 1.12, "DD-r²SCAN": 1.16, "HISS": 1.2, "r²SCAN": 1.03}, "phonon_energy_meV": {"HSE06": 23, "DD-r²SCAN": 23, "HISS": 24, "r²SCAN": 23}, "Huang_Rhys_factor": {"HSE06": 40.0, "DD-r²SCAN": 42.0, "HISS": 42.0, "r²SCAN": 36.0}}], "electron_capture": {"reaction": "Te_O(+1) + e⁻ → Te_O(0)", "centre": "attractive", "energy_released_eV": {"HSE06": 3.05, "DD-r²SCAN": 3.49, "HISS": 3.4, "r²SCAN": 2.58}, "barrier_rests_on_an_extended_curve_in": "DD-r²SCAN", "Marcus's_barrier_eV": {"HSE06": 0.96, "DD-r²SCAN": 1.35, "HISS": 1.15, "r²SCAN": 0.68}, "emitted_light_eV": {"HSE06": 1.93, "DD-r²SCAN": 2.33, "HISS": 2.2, "r²SCAN": 1.55}, "its_width_at_0_K_eV": {"HSE06": 0.5, "DD-r²SCAN": 0.5, "HISS": 0.51, "r²SCAN": 0.48}, "absorbed_light_that_frees_the_carrier_eV": {"HSE06": 4.03, "DD-r²SCAN": 4.49, "HISS": 4.44, "r²SCAN": 3.48}, "doubts_on_the_cross_section": "With the coupling at Te_O(+1) instead, HSE06 gives 2.3e-23 cm². An attractive centre often captures much faster through its hydrogen-like states.", "direct_multiphonon_cross_section_at_300_K_cm²": {"HSE06": 3.1e-22, "DD-r²SCAN": "under 1e-24", "HISS": 9e-24, "r²SCAN": 5.4e-20}, "in_HSE06": {"coupling_eV_per_u½Å": 0.0083, "coupling_taken_at": "Te_O(0)", "Sommerfeld_factor_at_300_K": 10.0, "coefficient_at_300_K_cm³_per_s": 2.9e-15, "cross_section_cm²": {"150 K": 7.7e-24, "450 K": 7.5e-21}, "its_activation_energy_near_300_K_eV": 0.19}}, "hole_capture": {"reaction": "Te_O(0) + h⁺ → Te_O(+1)", "centre": "neutral", "energy_released_eV": {"HSE06": 2.67, "DD-r²SCAN": 3.09, "HISS": 3.18, "r²SCAN": 2.0}, "barrier_rests_on_an_extended_curve_in": "DD-r²SCAN and HISS", "Marcus's_barrier_eV": {"HSE06": 0.62, "DD-r²SCAN": 0.93, "HISS": 0.94, "r²SCAN": 0.28}, "emitted_light_eV": {"HSE06": 1.69, "DD-r²SCAN": 2.09, "HISS": 2.13, "r²SCAN": 1.1}, "its_width_at_0_K_eV": {"HSE06": 0.45, "DD-r²SCAN": 0.45, "HISS": 0.46, "r²SCAN": 0.44}, "absorbed_light_that_frees_the_carrier_eV": {"HSE06": 3.79, "DD-r²SCAN": 4.25, "HISS": 4.38, "r²SCAN": 3.03}, "doubts_on_the_cross_section": "With the coupling at Te_O(0) instead, HSE06 gives 1.3e-24 cm².", "direct_multiphonon_cross_section_at_300_K_cm²": {"HSE06": 2.2e-23, "DD-r²SCAN": "under 1e-24", "HISS": "under 1e-24", "r²SCAN": 3.3e-19}, "in_HSE06": {"coupling_eV_per_u½Å": 0.0078, "coupling_taken_at": "Te_O(+1)", "Sommerfeld_factor_at_300_K": 1.0, "coefficient_at_300_K_cm³_per_s": 1.5e-16, "cross_section_cm²": {"150 K": 2.5e-24, "450 K": 2.3e-22}, "its_activation_energy_near_300_K_eV": 0.13}}, "agreement_between_methods": {"the_level_lies": {"in the gap's lower half": "HSE06, DD-r²SCAN, HISS and r²SCAN"}, "the_lower_barrier_on_the_curves_is": {"the electron's": "HSE06, DD-r²SCAN and HISS", "the hole's": "r²SCAN"}, "the_electron's_capture_is": {"inverted": "HSE06, DD-r²SCAN, HISS and r²SCAN"}, "the_hole's_capture_is": {"inverted": "HSE06, DD-r²SCAN, HISS and r²SCAN"}, "range_of_λ_among_the_hybrids_as_percent_of_its_mean": 7}, "atoms_in_HSE06": {"orbital_that_takes_the_carrier": "By Löwdin's projections at x = 0.5 and one k-point, which can make like atoms differ, it has 48% on Te1 (mostly p), 10% on O1 (mostly p), 9% on Hf2 (mostly d) and 7% on O4 (mostly p), and 2% on the half of the atoms that is furthest from the defect.", "bonds_and_near_distances_that_change_most_Å_from_+1_to_0": ["Hf5–Te1 3.634 → 3.824", "Hf1–Te1 2.930 → 2.790", "Hf3–O1 2.336 → 2.233", "Hf2–O2 2.284 → 2.384", "Hf2–Te1 2.676 → 2.585", "Hf4–Te1 3.295 → 3.209"], "columns": "atom | place at x = 0, in Å from the defect's middle | move to x = 1, in Å | moments at x = 0 and 1, in μB | Bader charges likewise", "nearest_atoms": ["Te1 | -0.09 0.29 0.46 | -0.05 -0.13 -0.14 | 0.44 0.00 | -0.38 -0.85", "Hf1 | -0.64 0.41 -2.42 | 0.00 0.02 0.00 | 0.03 0.00 | 2.69 2.66", "Hf2 | -1.31 -2.09 0.34 | 0.00 -0.05 0.03 | 0.11 0.00 | 2.61 2.58", "O1 | 0.82 2.54 0.39 | 0.12 0.09 0.01 | 0.14 0.00 | -1.32 -1.37", "O2 | -2.14 -0.83 -1.38 | -0.07 0.00 -0.03 | 0.00 0.00 | -1.42 -1.42", "Hf3 | 2.32 0.86 -0.24 | -0.06 0.06 0.04 | 0.01 0.00 | 2.58 2.58", "O3 | 1.19 1.37 -2.05 | 0.00 0.04 -0.03 | 0.02 0.00 | -1.37 -1.37", "O4 | -0.53 -1.44 2.39 | -0.06 -0.07 0.14 | 0.09 0.00 | -1.35 -1.37", "O5 | 0.53 -1.15 -2.99 | 0.00 0.02 -0.02 | 0.00 0.00 | -1.36 -1.36", "O6 | 0.59 -2.81 0.50 | -0.04 -0.11 0.09 | 0.02 0.00 | -1.37 -1.37", "O7 | -1.73 1.95 -1.19 | -0.05 0.06 -0.05 | 0.05 0.00 | -1.41 -1.42", "Hf4 | -3.29 0.77 -0.17 | 0.04 -0.01 -0.02 | 0.01 0.00 | 2.77 2.77", "Hf5 | 1.40 2.97 2.40 | 0.01 0.00 -0.01 | 0.01 0.00 | 2.77 2.75"]}, "curves_in_HSE06": {"columns": "x | Q in u½Å | the cell's energy in eV above its own minimum, of Te_O(+1) | of Te_O(0). Brackets mark a point that the curve leaves out, as one charge's electrons are changing their state there or before it, and a dash one that wasn't obtained.", "points": ["-1.80 | -6.50 | 2.568 | (5.668)", "-1.33 | -4.80 | 1.403 | (4.360)", "-0.88 | -3.19 | 0.609 | 2.951", "0.00 | 0.00 | 0.000 | 0.838", "0.25 | 0.90 | 0.046 | 0.470", "0.50 | 1.80 | 0.179 | 0.209", "0.75 | 2.71 | 0.396 | 0.052", "1.00 | 3.61 | 0.692 | 0.000", "1.41 | 5.09 | 1.336 | 0.138", "1.86 | 6.70 | 2.229 | 0.597", "2.32 | 8.36 | (3.352) | 1.398", "2.80 | 10.10 | – | 2.598"]}, "host_crystal": {"primitive_cell_Å": ["5.1136 0.0000 -0.0068", "0.0000 5.1816 0.0000", "-0.8647 0.0000 5.2237"], "supercell_matrix": [[-1, 2, -1], [1, 2, 1], [2, -1, -1]], "nearest_image_Å": 12.4, "means_over_directions_in_r²SCAN": {"optical_permittivity": 4.55, "static_permittivity": 17.6, "mean_longitudinal_optical_phonon_meV": 83}, "masses_of_one_band_and_valley_in_HSE06": {"electron": {"density_of_states": 1.6, "harmonic_mean": 1.3}, "hole": {"density_of_states": 3.1, "harmonic_mean": 2.7}}}, "notes_on_the_results": {"notes_with_values_in_HSE06_unless_they_name_another_method": ["In Te_O(+1), Te has left its site.", "Te_O(+1) is never the lowest charge (a negative U), by at least 0.23 eV: +2 and 0 are equal at 2.90 eV from the valence band's edge."]}, "run_times": ["HSE06 relaxation and search for lower electronic states in our DFT code, 3 runs (144 atoms): 27 to 41 s each on one H200.", "HSE06 in our DFT code: both charges' relaxations, the points of both curves, and the searches for lower electronic states (144 atoms): 225 s on one H200.", "HSE06 relaxation of the perfect supercell, and band edges in the primitive cell, in our DFT code (144 atoms): 19 s on one H200.", "HSE06 electron–phonon couplings with the band edges in our DFT code (144 atoms): 157 s on one H200.", "DD-r²SCAN in our DFT code: both charges' relaxations, the points of both curves, and the searches for lower electronic states (144 atoms): 330 s on one H200.", "DD-r²SCAN relaxation of the perfect supercell, and band edges in the primitive cell, in our DFT code (144 atoms): 17 s on one H200.", "HISS in our DFT code: both charges' relaxations, the points of both curves, and the searches for lower electronic states (144 atoms): 324 s on one H200.", "HISS relaxation of the perfect supercell, and band edges in the primitive cell, in our DFT code (144 atoms): 49 s on one H200.", "r²SCAN in our DFT code: both charges' relaxations, the points of both curves, and the searches for lower electronic states (144 atoms): 1,032 s on 32 vCPUs (AMD EPYC).", "r²SCAN relaxation of the perfect supercell, and band edges in the primitive cell, in our DFT code (144 atoms): 20 s on 32 vCPUs (AMD EPYC)."]}